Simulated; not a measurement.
{"formula": "MgTi2In4", "space_group": "I4/mmm", "property": "plasma frequency and Fermi velocity", "method": {"name": "r²SCAN", "program": "The DFT code and BoltzTraP2 26.3.1", "known_error": "In our tests on 28 metals, its plasma frequencies missed the measured ones by 13% in the median and were mostly too high, most of all in the magnets Fe and FeSn, at 1.7 and 2.6 times the measured."}, "notes": ["BoltzTraP2 interpolated the bands from 180 irreducible k-points. The sums over the Fermi surface are at 300 K, without spin–orbit coupling. The plasma frequency is Drude's, unscreened. All electrons are taken to have one mean free path λ, which isn't calculated. Correlations that make electrons heavier are left out.", "These are the figures of the magnetic order that is given, and can change much with that order.", "The remaining notes are on the crystal's structure and ground state.", "r²SCAN can give a metal moments that are too large, or that the real one lacks, and can choose the wrong order."], "values": {"plasma_frequency_eV": 3.68, "rms_fermi_velocity_1e5_m_per_s": 5.73, "resistivity_times_mean_free_path_1e-16_ohm_m2": 22.2, "lowest_plasma_frequency_eV": 3.45, "highest_plasma_frequency_eV": 4.11, "resistivity_times_mean_free_path_along_best_axis_1e-16_ohm_m2": 19.0, "resistivity_times_mean_free_path_along_worst_axis_1e-16_ohm_m2": 24.2}, "structure": {"cell": {"a": 7.12, "c": 6.114}, "sites": [["Mg", "2a", 0, 0, 0], ["Ti", "4c", 0, 0.5, 0], ["In", "8f", 0.25, 0.25, 0.25]], "relaxed_in": "r²SCAN", "starting_structure": "a calculated one from the Alexandria database"}, "ground_state": {"method": "r²SCAN", "program": "dft", "energy_above_hull_meV_per_atom": 83, "magnetic_order": "antiferromagnetic"}, "notes_on_the_results": {"notes": ["The plasma frequency is 3.45 eV in the ab plane and 4.11 along c, with a root mean square of 3.68. On their own k-mesh, these sums have 0.35 states per eV and atom at the Fermi level.", "The resistivity times λ is 24.2 × 10⁻¹⁶ Ω m² in the ab plane and 19.0 along c, with a harmonic mean of 22.2."]}, "run_times": {"this_property": ["r²SCAN single point with band energies, 5 runs (14 atoms, 288 k-points, spin-polarised): from 19 s (bands at 80 k-points) to 56 s (bands at 320 k-points) on 16 vCPUs (AMD EPYC), summing to 2.9 min.", "BoltzTraP2, band interpolation and Boltzmann transport, 3 runs (14 atoms, 16 bands): from 7 s (36 irreducible k-points) to 7 s (180 irreducible k-points) on 4 vCPUs (Intel Xeon), summing to 21 s.", "Together these used 48 vCPU-minutes."]}}